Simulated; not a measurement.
{"formula": "CuWO4", "space_group": "P2/c", "property": "surface energy and band edges", "of": {"face": "(0 1 1)", "termination": "O, with Cu at 0.22 Å beneath it as cut"}, "method": {"name": "r²SCAN on a slab, with HSE06 for the band edges that are marked so", "program": "dft", "known_error": "Magnets with a gap are untested, and on ten faces of other crystals ionisation energies were on average 0.8 eV too low in r²SCAN and 0.4 eV off in HSE06, and up to 1.7 and 1.1 too low."}, "notes": ["The slab was started in the crystal's magnetic order, and no other was tried at the face.", "The band edges are the crystal's own, and leave out the face's states in the gap.", "The moments are sizes, for each element's outermost atoms, however deep those lie. Each is within a sphere whose radius is about 0.4 of its atom's shortest bond, so a change in that bond at the face changes the value by that alone.", "The cut breaks 11.4 Cu–O (1.96 to 2.37 Å) and 5.7 W–O (2.14 Å) bonds per nm², for the two new faces together.", "The slab's atoms weren't shaken in DFT, so any distortion that orders the orbitals at the face may have been missed. In our tests with a U on six faces whose ions have a choice of orbitals, shaking lowered two surface energies, by 12 and 23%.", "The slab is bare and stoichiometric. A learned potential (PET-OMat) chose its cut and starting positions, from which r²SCAN relaxed it, with its middle held. A reconstruction may have been missed.", "The values leave out spin–orbit coupling.", "The remaining notes are on the crystal's structure and ground state.", "r²SCAN can choose the wrong magnetic order, or give one to a crystal that really has none."], "caution": "The crystal's structure or ground state is in some doubt; see the notes after the results.", "values": {"surface_energy_J_per_m2": 0.78, "ionisation_energy_eV": 6.3, "electron_affinity_eV": 5.33, "ionisation_energy_hse06_eV": 7.55, "electron_affinity_hse06_eV": 4.16, "gap_at_face_eV": 0.53, "empty_surface_states_below_conduction_bottom_eV": 0.44, "tensile_surface_stress_averaged_over_directions_N_per_m": -0.1, "outer_atoms_move_out_from_slab_middle_A": {"O": -0.16}, "moment_within_spheres_of_topmost_atoms_μB": {"Cu": 0.63}, "their_moment_within_spheres_in_the_crystal_μB": {"Cu": 0.68}}, "structure": {"cell": {"a": 4.684, "b": 5.508, "c": 5.075, "beta": 95.3}, "sites": [["Cu", "2e", 0, 0.1641, 0.25], ["W", "2f", 0.5, 0.6853, 0.25], ["O", "4g", 0.2495, 0.1089, 0.8691], ["O", "4g", 0.2804, 0.3924, 0.4205]], "relaxed_in": "r²SCAN", "starting_structure": "a calculated one from the Materials Project", "slab": {"atoms": 120, "thickness_A": 18.6, "surface_cell": {"a": 4.68, "b": 14.98, "gamma": 93.6}}}, "ground_state": {"method": "r²SCAN", "program": "dft", "energy_above_hull_meV_per_atom": 16, "magnetic_order": "antiferromagnetic"}, "notes_on_the_results": {"notes": ["The remaining notes are on the crystal's structure and ground state.", "Another structure of this formula, a measured one (COD 2101692) in space group P-1, lies 11 meV per atom below the crystal.", "Without a U, the gap in r²SCAN of a compound with moments on an open d shell can be several times too narrow."]}, "run_times": {"this_property": ["The learned potential PET-OMat, first guess at the structure, which DFT may not use (24 atoms): 9 s on 4 vCPUs (AMD EPYC).", "The learned potential PET-OMat, screening and relaxations of candidate slabs, 4 runs: from 2.7 min (at most 96 atoms, 1 face) to 10 min (at most 200 atoms, 5 faces) on 16 vCPUs (AMD EPYC), summing to 23 min.", "r²SCAN relaxation in a fixed cell, 6 runs (10 k-points, spin-polarised, cell with vacuum): from 87 s (72 atoms, 6 steps) to 3.7 min (120 atoms, 6 steps) on 16 vCPUs (AMD EPYC), summing to 14 min.", "r²SCAN single point, 12 runs (spin-polarised): from 18 s (24 atoms, 120 k-points) to 3.0 min (120 atoms, 12 k-points, cell with vacuum) on 16 vCPUs, summing to 17 min.", "r²SCAN single point with band energies, 4 runs (spin-polarised): from 12 s (24 atoms, 72 k-points, bands at 1 k-point) to 5.6 min (120 atoms, 12 k-points, bands at 22 k-points, cell with vacuum) on 16 vCPUs (AMD EPYC), summing to 16 min.", "r²SCAN single point with band energies (24 atoms, 30 k-points, bands at 1 k-point, spin-polarised): 17 s on 4 vCPUs (AMD EPYC).", "HSE06 single point with band energies (24 atoms, 30 k-points, bands at 3 k-points, spin-polarised): 48 s on 16 vCPUs (AMD EPYC).", "HSE06 single point, 3 runs (72 atoms, 8 k-points, spin-polarised, cell with vacuum): 80 min to 1.8 h each on 32 vCPUs (AMD EPYC), summing to 4.6 h.", "Together these used 165 vCPU-hours.", "These runs were for 3 cuts of its faces together."]}}